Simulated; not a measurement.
{"formula": "ZnScAlS4", "space_group": "Imma", "property": "phonon spectrum", "method": {"name": "harmonic phonons by finite displacements in r²SCAN", "program": "The DFT code for the forces and phonopy 4.13 for the interpolation, with our own scripts for the force constants and sums", "known_error": "In our tests of r²SCAN on insulators without moments, the highest optical frequency at Γ, without any longitudinal shift, was typically 1.3% from the measured one (91 crystals) and the entropy at 298 K 1.2% (62), with nine in ten within about 6 and 4%, but one soft polar mode was 30% too low."}, "notes": ["The force constants are from frozen waves at 5 distinct wavevectors, on a superlattice that is at least 14 Å across.", "The LO–TO splitting is from Born charges and ε∞ found by perturbation theory with r²SCAN.", "The optical frequencies at Γ are without the shift of the longitudinal modes.", "The sums over the modes are given whether or not the crystal survives to each temperature, and leave out anharmonicity and thermal expansion.", "An instability between the calculated wavevectors could be missed, as could a weak one to a uniform strain.", "The Debye temperature is that of a Debye spectrum with the same mean frequency, and can lie far from the usual one, which rests on the sound waves.", "The dispersion's lines are in the reciprocal axes of the conventional cell, and run from Γ up to the wave that doubles the primitive cell. A point with * is interpolated, which is least sure for the lowest branches, and can make a real mode imaginary. At ζ = 0 the longitudinal modes have their shift for that direction.", "Wavevectors q are in the reciprocal axes of the conventional cell.", "The remaining notes are on the crystal's structure and ground state.", "The gap in r²SCAN is typically 20 to 30% too narrow, by our tests."], "values": {"has_imaginary_modes": false, "highest_frequency_cm-1": 437, "optical_frequencies_at_gamma_cm-1": [97, 107, 112, 114, 119, 120, 120, 129, 131, 161, 170, 190, 191, 208, 210, 229, 233, 257, 260, 264, 265, 267, 273, 274, 275, 283, 286, 298, 304, 308, 328, 328, 330, 331, 381, 381, 385, 385, 406], "highest_longitudinal_frequency_at_gamma_cm-1": 437, "frequencies_at_zone_boundary_cm-1": {"q = (0, 1/2, 1/2)": [66, 69, 85, 92, 100, 100, 114, 120, 136, 137, 149, 187, 192, 193, 197, 201, 218, 224, 226, 229, 237, 248, 255, 264, 265, 270, 277, 285, 295, 296, 298, 299, 319, 319, 336, 337, 345, 348, 366, 373, 394, 436], "q = (1/2, 0, 1/2)": [74, 75, 82, 84, 108, 114, 116, 118, 126, 146, 168, 170, 176, 186, 187, 196, 207, 212, 229, 239, 241, 258, 267, 270, 275, 278, 290, 291, 291, 294, 296, 300, 300, 323, 332, 347, 348, 349, 366, 373, 391, 433], "q = (0, 0, 1)": [80, 87, 89, 103, 112, 115, 121, 124, 127, 159, 163, 167, 185, 189, 190, 199, 203, 222, 224, 233, 240, 260, 261, 266, 270, 278, 279, 285, 288, 298, 299, 306, 327, 327, 342, 344, 349, 355, 357, 369, 387, 391], "q = (1/2, 1/2, 0)": [89, 89, 98, 98, 116, 116, 117, 117, 142, 142, 166, 166, 184, 184, 197, 197, 213, 213, 228, 228, 250, 250, 261, 261, 281, 281, 285, 285, 288, 288, 300, 300, 325, 325, 346, 346, 358, 358, 370, 370, 379, 379]}, "dispersion_cm-1": {"(ζ, 0, 0)": {"ζ = 0": [0, 0, 0, 98, 107, 112, 114, 119, 120, 120, 129, 131, 161, 170, 190, 191, 208, 210, 229, 250, 257, 260, 264, 265, 273, 274, 275, 275, 283, 298, 304, 308, 328, 328, 330, 331, 338, 381, 385, 385, 406, 428], "ζ = 1/2*": [70, 86, 87, 104, 106, 107, 119, 127, 132, 146, 150, 150, 162, 183, 196, 209, 215, 219, 227, 231, 236, 265, 269, 270, 277, 282, 283, 284, 290, 290, 296, 298, 313, 318, 333, 347, 355, 356, 368, 377, 391, 417], "ζ = 1": [80, 87, 89, 103, 112, 115, 121, 124, 127, 159, 163, 167, 185, 189, 190, 199, 203, 222, 224, 233, 240, 260, 261, 266, 270, 278, 279, 285, 288, 298, 299, 306, 327, 327, 342, 344, 349, 355, 357, 369, 387, 391]}, "(0, ζ, 0)": {"ζ = 0": [0, 0, 0, 97, 107, 112, 115, 119, 120, 121, 129, 131, 161, 170, 190, 191, 208, 210, 229, 233, 257, 260, 264, 265, 267, 273, 274, 275, 283, 286, 304, 308, 328, 328, 330, 331, 352, 381, 385, 385, 406, 437], "ζ = 1/2*": [57, 87, 94, 99, 106, 112, 114, 116, 122, 134, 146, 173, 188, 192, 194, 214, 215, 224, 232, 234, 239, 239, 258, 260, 265, 271, 280, 286, 287, 289, 302, 303, 317, 326, 334, 341, 346, 355, 366, 380, 386, 427], "ζ = 1": [80, 87, 89, 103, 112, 115, 121, 124, 127, 159, 163, 167, 185, 189, 190, 199, 203, 222, 224, 233, 240, 260, 261, 266, 270, 278, 279, 285, 288, 298, 299, 306, 327, 327, 342, 344, 349, 355, 357, 369, 387, 391]}, "(0, 0, ζ)": {"ζ = 0": [0, 0, 0, 97, 107, 112, 114, 120, 120, 120, 129, 131, 162, 170, 190, 191, 208, 210, 229, 233, 257, 260, 265, 267, 269, 274, 275, 283, 286, 298, 304, 308, 309, 328, 328, 330, 363, 381, 381, 385, 403, 434], "ζ = 1/2*": [52, 58, 94, 94, 106, 113, 117, 118, 119, 124, 132, 155, 168, 181, 190, 205, 210, 222, 231, 231, 251, 262, 266, 270, 270, 271, 275, 281, 296, 297, 302, 304, 312, 322, 326, 338, 357, 370, 371, 385, 397, 412], "ζ = 1": [80, 87, 89, 103, 112, 115, 121, 124, 127, 159, 163, 167, 185, 189, 190, 199, 203, 222, 224, 233, 240, 260, 261, 266, 270, 278, 279, 285, 288, 298, 299, 306, 327, 327, 342, 344, 349, 355, 357, 369, 387, 391]}}, "density_of_states": {"bin_width_cm-1": 25, "percent_of_modes": [0, 0, 2, 6, 12, 5, 4, 7, 7, 7, 9, 14, 6, 7, 7, 4, 1, 1]}, "mean_frequency_cm-1": 236, "mean_frequency_by_element_cm-1": {"Zn": 141, "Sc": 222, "Al": 256, "S": 259}, "debye_temperature_of_the_mean_frequency_K": 453, "widest_gap_cm-1": 0, "zero_point_energy_meV_per_atom": 43.9, "vibrational_free_energy_meV_per_atom": {"50 K": 44, "100 K": 42, "200 K": 29, "298 K": 7, "600 K": -102, "1000 K": -304}, "vibrational_entropy_J_per_K_mol_atoms": {"50 K": 1.6, "100 K": 6.6, "200 K": 17.4, "298 K": 25.7, "600 K": 42.1, "1000 K": 54.6}, "isochoric_heat_capacity_J_per_K_mol_atoms": {"50 K": 3.9, "100 K": 11.2, "200 K": 19.4, "298 K": 22.1, "600 K": 24.2, "1000 K": 24.7}, "isochoric_specific_heat_at_298_K_J_per_g_K": 0.583, "mean_on_site_force_constant_N_per_m": {"Zn": 95, "Sc": 159, "Al": 117, "S": 140}, "rms_displacement_along_one_axis_at_298_K_Å": {"Zn": 0.097, "Sc": 0.091, "Al": 0.092, "S": 0.084}, "rms_displacement_along_one_axis_at_0_K_Å": {"Zn": 0.047, "Sc": 0.047, "Al": 0.054, "S": 0.049}, "rms_displacement_by_axis_at_298_K_Å": {"Zn": {"a": 0.101, "b": 0.093, "c": 0.096}, "Sc": {"a": 0.085, "b": 0.093, "c": 0.093}, "Al": {"a": 0.097, "b": 0.088, "c": 0.092}, "S": {"a": 0.086, "b": 0.081, "c": 0.084}}}, "structure": {"cell": {"a": 7.251, "b": 7.246, "c": 10.311}, "sites": [["Zn", "4e", 0, 0.25, 0.6263], ["Sc", "4c", 0.25, 0.25, 0.25], ["Al", "4a", 0, 0, 0], ["S", "8h", 0, 0.0051, 0.2365], ["S", "8i", 0.2276, 0.25, 0.0012]], "relaxed_in": "r²SCAN", "starting_structure": "a calculated one from the Alexandria database"}, "ground_state": {"method": "r²SCAN", "program": "dft", "energy_above_hull_meV_per_atom": 38, "magnetic_order": "none"}, "notes_on_the_results": {"notes": ["The zone's boundary is listed only where a wave doubles the cell. The softest mode there has 44% of its kinetic energy on S, 34% on Sc and 19% on Zn, and moves the atoms mostly along a. Sc moves furthest.", "The spectrum has no gap wider than 6 cm⁻¹."]}, "run_times": {"this_property": ["r²SCAN single point (14 atoms, 128 k-points): 18 s on 4 vCPUs (AMD EPYC).", "r²SCAN single point, 64 runs: from 10 s (14 atoms, 128 k-points) to 29 s (28 atoms, 64 k-points) on 16 vCPUs (AMD EPYC), summing to 21 min.", "r²SCAN DFPT permittivity and Born charges with their ground state (14 atoms, 108 k-points, further k-points of its own for the field's response): 35 s on 16 vCPUs (AMD EPYC).", "phonopy, phonon spectrum and thermal properties from given force constants (14 atoms): 6 s on 4 vCPUs (AMD EPYC).", "phonopy, phonon density of states from given force constants (14 atoms): 4 s on 4 vCPUs (AMD EPYC).", "phonopy, phonon dispersion from given force constants (14 atoms): 2 s on 4 vCPUs (AMD EPYC).", "Together these used 5.8 vCPU-hours."]}}